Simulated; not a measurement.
{"formula": "TiO", "space_group": "P-62m", "property": "core-level shift in X-ray photoemission", "of": {"line": "Ti 2p", "reference": "titanium, in space group 194"}, "method": {"name": "r²SCAN without a U or spin–orbit coupling, with a core electron lifted to the Fermi level on one atom in a supercell of 72 atoms, and the valence electrons relaxed (ΔSCF). Our own script subtracts the reference crystal's result", "program": "VASP 6.6.1", "known_error": "Our only tests on magnets were ten lines of Fe, Co, Ni, NiO, Co₃Sn₂S₂, CuBi₂O₄ and VN (to which r²SCAN gives moments), of which divalent Cu's lay 1.5 eV below the measured one, and the others from 0.7 below to 0.4 above, while in ionic oxides without moments most lines were about 1 eV too high."}, "notes": ["A positive shift is a higher binding energy than the reference's. The initial-state part is from the level's depth in the ground state, and the screening part is positive where the hole is screened less well than in the reference. Satellites, vibrations and surfaces are left out.", "The level's depth is from the crystal's own cell, and the screening part from two runs of the supercell with the same settings, with the hole and without. There the hole's atom is a species of its own, and the others may have softer PAW files.", "The reference was calculated at its measured structure.", "The remaining notes are on the crystal's structure and ground state.", "r²SCAN+U can choose the wrong magnetic order, or give one to a crystal that really has none.", "A U can give moments to a compound with one d electron that really has none, as it does the metal SrVO₃, and VO₂, whose ions really pair."], "caution": "Some of these results are doubtful; see the notes after them.", "structure": {"cell": {"a": 5.009, "c": 2.893}, "sites": [["Ti", "1a", 0, 0, 0], ["Ti", "2d", "1/3", "2/3", 0.5], ["O", "3f", 0.3917, 0, 0]], "relaxed_in": "r²SCAN+U (U = 1.4 eV on Ti)", "starting_structure": "a calculated one from the Materials Project"}, "values": {"binding_energy_shift_eV": null, "counted_from": "the Fermi level", "reference_counted_from": "the Fermi level"}, "ground_state": {"method": "r²SCAN+U", "program": "our DFT code", "energy_above_hull_meV_per_atom": 13, "magnetic_order": "antiferromagnetic"}, "notes_on_the_results": {"notes": ["Without any hole, VASP's electrons ended with other moments, and so not in the crystal's own state. These numbers are that other state's, and aren't counted as this crystal's values.", "These are the figures that aren't counted. Ti1: 454.89 eV, which is 1.09 higher than in titanium: +1.02 from the level's depth in the ground state, and +0.07 from the screening of the hole. Ti2: 455.24 eV, which is 1.44 higher than in titanium: +1.51 from the level's depth in the ground state, and −0.07 from the screening of the hole.", "The spins were started in the crystal's antiferromagnetic order, but without its U. The reference, titanium, is calculated with no moments allowed, so any shift includes what the moments themselves do. The calculated moment on Ti, if it is real, would split the line into a multiplet. That is left out, since the level is averaged over both spins, so a spectrum's tallest peak may lie elsewhere.", "The remaining notes are on the crystal's structure and ground state.", "The lowest calculated mixture of competing phases rests on the fitted energy of Ti, with which that metal's compounds are usually off by 0.1 eV for each of its atoms, and seldom by over 0.3. Alloys and other metal-rich compounds of Ti are left out in r²SCAN+U, and one of them might lower the mixture.", "The crystal comes out as a metal with its U, which suits insulators: a U favours moments, and an order of charges or orbitals that would open a gap can be missed."]}, "run_times": {"this_property": ["VASP, r²SCAN ground state with its core levels, 2 runs: 37 s (2 atoms, 6,776 k-points) and 4.9 min (12 atoms, 900 k-points, spin-polarised) on 16 vCPUs.", "VASP, r²SCAN ΔSCF core-level binding energy from a ground state and a core-hole run, 3 runs: from 8.3 min (36 atoms, 4×4×4 k-mesh) to 41 min (72 atoms, 48 k-points, spin-polarised) on 16 vCPUs, summing to 75 min.", "Together these used 21 vCPU-hours.", "Its runs, timed or not, include those on its reference."]}}